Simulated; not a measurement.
{"formula": "CaFeF6", "space_group": "P-1", "property": "relaxed structure and formation energy", "method": {"name": "r²SCAN+U (U = 2.5 eV on Fe)", "program": "dft", "known_error": "On oxides and halides with a U in our tests, it missed measured formation enthalpies by 0.03 eV per atom and volumes by 1% on average. Its competing phases and elements may have used any of our builds. Put on one zero, their energies agreed within 0.13 meV per atom in nine of ten, but about one magnetic run in fifty ended in another state."}, "notes": ["A learned potential took the relaxation's first steps, and DFT finished it. No distortion of lower symmetry was looked for, except any that an order of spins or orbitals brings, so the crystal may be unstable against one.", "The hull is built from a list of measured and predicted phases of these elements, in the same method. Most of those were relaxed by a learned potential and then loosely by DFT, which in a few left the potential's cell as it was.", "The energies of the metals with a U, and of O₂, F₂ and Cl₂, each have a shift that is fitted to measured formation enthalpies.", "In our tests on fluorides of Cr and Co, the method favoured the metal's higher valence by about 0.2 eV per metal atom, which bears on the energy above the hull.", "A label such as F1 counts that element's sites, in the structure's order.", "The formation energy is relative to fcc Ca, Fe's fitted energy and F₂'s fitted energy.", "In our tests on five chlorides and bromides, the gap in r²SCAN with a U was up to 1.5 eV too narrow. We have tested no fluoride, whose gap may be several eV too narrow.", "r²SCAN+U can choose the wrong magnetic order, or give one to a crystal that really has none.", "With a U, an order of the d orbitals can distort a crystal far more than it really does."], "caution": "Some of these results are doubtful; see the notes after them.", "structure": {"cell": {"a": 4.872, "b": 5.281, "c": 5.384, "alpha": 66.87, "beta": 67.22, "gamma": 63.71}, "sites": [["Ca", "1a", 0, 0, 0], ["Fe", "1h", 0.5, 0.5, 0.5], ["F", "2i", 0.1433, 0.7197, 0.7141], ["F", "2i", 0.2763, 0.5595, 0.2782], ["F", "2i", 0.4076, 0.1536, 0.7355]], "relaxed_in": "r²SCAN+U (U = 2.5 eV on Fe)", "before_relaxation": {"source": "a calculated one from the Materials Project", "space_group": "R-3", "cell": {"a": 5.249, "c": 14.2}, "sites": [["Ca", "3a", 0, 0, 0], ["Fe", "3b", 0, 0, 0.5], ["F", "18f", 0.0094, 0.2896, 0.5751]]}}, "values": {"formation_energy_eV_per_atom": -2.901, "energy_above_hull_meV_per_atom": 30, "band_gap_eV": 0.67, "gap_is_direct": false, "least_direct_gap_eV": 0.77, "density_g_per_cm3": 3.16, "volume_Å3_per_atom": 13.79, "magnetic_order": "ferromagnetic", "kind_of_order_is_decided_in_this_method": false, "net_moment_μB_per_formula_unit": 4.0, "dimensions_of_bonding": 3, "is_polar": false, "nearest_neighbours_Å": {"Fe–F": 1.77, "Ca–F": 2.23}, "neighbours": {"Ca": "6 F (2 at 2.23, 2 at 2.26 and 2 at 2.35 Å) [CaF₆ octahedron, angles 82 to 98°]", "Fe": "6 F (2 at 1.77, 2 at 1.85 and 2 at 1.90 Å) [FeF₆ octahedron]", "F1": "1 Fe at 1.85 Å and 1 Ca at 2.26 Å", "F2": "1 Fe at 1.77 Å and 1 Ca at 2.35 Å", "F3": "1 Fe at 1.90 Å and 1 Ca at 2.23 Å"}, "shortest_distances_of_other_pairs_Å": {"Ca–Fe": 3.73}, "lowest_mixture_of_other_formulas": [{"formula": "CaFe2F10", "space_group": "Pc", "share_of_atoms": 0.812, "formation_energy_eV_per_atom": -2.606, "structure_is_from": "the Materials Project"}, {"formula": "CaF2", "space_group": "Fm-3m", "share_of_atoms": 0.188, "formation_energy_eV_per_atom": -4.259, "structure_is_from": "the Materials Project"}], "energy_above_that_mixture_meV_per_atom": 15}, "notes_on_the_results": {"notes": ["Another state ties with parallel spins, which are shown by convention.", "The lowest orders that were compared lie within 1 meV per magnetic atom of each other, so in this method the crystal would order only below about 10 K, if at all, unless other pairs of spins couple more strongly.", "The crystal's relaxation began in space group R-3 with 8 atoms in the primitive cell, and didn't keep that symmetry.", "Through its 6 F, Ca shares corners with 6 Fe. Through its 6 F, Fe shares corners with 6 Ca.", "The crystal lies 30 meV per atom above another structure of this formula, one from our own calculations in space group C2/c. That structure has a formation energy of −2.931 eV per atom and 12.9 Å³ per atom, and is listed with 16 atoms in its primitive cell. On its own mesh of k-points, that structure's gap is 1.2 eV in r²SCAN+U (a full calculation may find another magnetic order, and a gap that differs by about 1 eV).", "The magnetic order is undecided, since the lowest states are too close to rank with confidence.", "Occupations of the d shells' natural orbitals, out of 1 for each spin, with U = 2.5 eV on Fe: Fe, majority 0.99 × 4, 0.59 and minority 0.33, 0.28, 0.15, 0.14, 0.13.", "The electrons with a U may settle in several states, and this is the lowest that a search found in this cell. The orbitals with a U have less symmetry than the starting structure, and the atoms were free to follow.", "The band gap is indirect, from the zone-boundary point k = (0, 0, 0.5) to the zone-boundary point k = (0.5, 0.5, 0). Both edges of the gap belong to the majority spin. The least direct gap within one spin lies at a point near k = (0.39, 0.47, 0.28). Here k is in the reciprocal axes of the conventional cell."]}, "run_times": {"relaxation_and_ground_state": ["r²SCAN+U single point, 7 runs (8 atoms, spin-polarised): from 15 s (98 k-points) to 58 s (400 k-points, light settings) on 4 vCPUs (AMD EPYC), summing to 4.2 min.", "r²SCAN+U single point, 3 runs (16 atoms, spin-polarised, light settings): from 22 s (160 k-points) to 22 s (200 k-points) on 16 vCPUs (AMD EPYC), summing to 66 s.", "r²SCAN+U search for the lowest filling of the orbitals, 4 runs (8 atoms, spin-polarised, light settings): from 6 s (3×3×3 k-mesh) to 90 s (25 k-points) on 4 vCPUs (AMD EPYC), summing to 2.3 min.", "r²SCAN+U single point, 11 runs (8 atoms): from 6 s (48 k-points, spin-polarised, light settings) to 39 s (98 k-points, spin-polarised) on 4 vCPUs (AMD EPYC), summing to 2.7 min.", "r²SCAN+U single point, 12 runs (spin-polarised): from 7 s (16 atoms, 90 k-points, light settings) to 22 s (16 atoms, 192 k-points) on 16 vCPUs (AMD EPYC), summing to 2.4 min.", "r²SCAN+U relaxation, 8 runs (spin-polarised): from 10 s (8 atoms, 180 k-points, 2 steps) to 43 s (8 atoms, 7×7×7 k-mesh, 14 steps) on 16 vCPUs (AMD EPYC), summing to 3.1 min.", "r²SCAN+U single point with band energies, 2 runs (8 atoms, 384 k-points, spin-polarised): 14 s (bands at 59 k-points) and 19 s (bands at 544 k-points) on 16 vCPUs (AMD EPYC).", "Together these used 2.5 vCPU-hours."]}}